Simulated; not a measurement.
{"formula": "Sr3Ga2Sn2", "space_group": "Immm", "property": "Bader charges", "method": {"name": "r²SCAN, with Bader's analysis of the density", "program": "our DFT code", "known_error": "In our tests on over 100 crystals, our DFT code's and VASP's mean charges of an element differed by 0.01 e in the median, and by about 0.3 e at most, in perchlorates, where our DFT code's match a calculation with all the electrons."}, "notes": ["A Bader charge is not an oxidation state: in a salt it's usually smaller, and in an alloy it also counts how the atoms share the space.", "Our own script averages the atoms' charges, and gives any maximum of the density on a bond between two like atoms of a non-metal or metalloid to those atoms.", "Electrons between the atoms, as in an electride, count as an atom's unless the density has a maximum there.", "The values leave out spin–orbit coupling."], "values": {"mean_charges_e": {"Sr": 1.35, "Ga": -0.65, "Sn": -1.37}, "mean_basin_volumes_Å3": {"Sr": 22.3, "Ga": 28.5, "Sn": 46.5}}, "structure": {"cell": {"a": 4.46, "b": 4.94, "c": 19.676}, "sites": [["Sr", "2a", 0, 0, 0], ["Sr", "4j", 0.5, 0, 0.1808], ["Ga", "4i", 0, 0, 0.4386], ["Sn", "4j", 0.5, 0, 0.36]], "relaxed_in": "r²SCAN", "starting_structure": "a calculated one, made by putting other elements into a structure from the Materials Project or the Crystallography Open Database and relaxing it with the learned potential PET-OMat"}, "ground_state": {"method": "r²SCAN", "program": "our DFT code", "energy_above_hull_meV_per_atom": 0, "magnetic_order": "none"}, "run_times": {"this_property": ["Our DFT code, r²SCAN single point with Bader charges (7 atoms, 480 k-points): 28 s on 4 vCPUs (AMD EPYC)."]}}